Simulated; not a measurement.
{"formula": "Y2FeZnC", "space_group": "P4/mmm", "property": "electric field gradients and quadrupole couplings", "method": {"name": "r²SCAN", "program": "dft", "known_error": "In our tests on 74 crystals, none a known magnet or with a U, 83 quadrupole couplings lay typically 10% from the measured ones, but small ones can be far off, and in four salts with nearly degenerate d orbitals Fe's Mössbauer splittings were mostly 1.6 to 3 times too large."}, "notes": ["The gradients are for atoms at rest. Vzz is the tensor's principal value of largest size. A coupling is the size of eQVzz/h, for the isotope's tabulated quadrupole moment Q (Stone, IAEA, INDC(NDS)-0833, 2021).", "The gradients are those of the magnetic state, whose order, uneven filling of the orbitals or slight distortion can give a site a gradient or an asymmetry that the structure's symmetry forbids. Where it makes a site's atoms differ, the largest is given. An NQR line leaves out the hyperfine field of that order, which would split it.", "The remaining notes are on the crystal's structure and ground state.", "r²SCAN can give a metal moments that are too large, or that the real one lacks, and can choose the wrong order."], "caution": "Some of these results are doubtful; see the notes after them.", "structure": {"cell": {"a": 4.969, "c": 3.722}, "sites": [["Y", "2e", 0, 0.5, 0.5], ["Fe", "1a", 0, 0, 0], ["Zn", "1c", 0.5, 0.5, 0], ["C", "1b", 0, 0, 0.5]], "relaxed_in": "r²SCAN", "starting_structure": "a calculated one from the Alexandria database"}, "values": {"sites": {"Y": {"Vzz_1e21_V_per_m2": -16.8, "asymmetry": 0.26}, "Fe": {"Vzz_1e21_V_per_m2": -11.7, "asymmetry": 0.0}, "Zn": {"Vzz_1e21_V_per_m2": -0.74, "asymmetry": 0.0, "Vzz_axis": "along c", "isotope": "67Zn", "quadrupole_coupling_size_MHz": 2.18, "highest_NQR_line_MHz": 0.653}, "C": {"Vzz_1e21_V_per_m2": -2.2, "asymmetry": 0.0}}}, "ground_state": {"method": "r²SCAN", "program": "dft", "energy_above_hull_meV_per_atom": 0, "magnetic_order": "antiferromagnetic"}, "notes_on_the_results": {"notes": ["At Y, Fe and C, a coarser mesh of k-points may change the gradient by up to a quarter, or by 0.04 × 10²¹ V/m² where it is small."]}, "run_times": {"this_property": ["r²SCAN single point with electric field gradients, 2 runs (10 atoms, spin-polarised): 19 s (972 k-points) and 35 s (2,268 k-points) on 16 vCPUs (AMD EPYC)."]}}